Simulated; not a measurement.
{"formula": "AgAlS2", "space_group": "I-42d", "property": "Pockels effect", "method": {"name": "r²SCAN perturbation theory for χ⁽²⁾, the Raman tensors, the Born charges and the vibrations at Γ, in a clamped cell at 0 K and at low optical frequency", "program": "The DFT code, with our own scripts for combining those by Veithen, Gonze and Ghosez's formula", "known_error": "In our tests on ten bulk crystals with gaps over 1.5 eV in r²SCAN, a main entry was typically 16% from the measured one and 0.6 to 1.3 times it, but three or four times off against films of AlN and GaN, and other entries were rougher."}, "notes": ["r is in Voigt's notation, with x, y and z along a, b and c. Symmetry gives the entries that aren't listed, and all change sign in the inverted crystal.", "Each largest value is over all polarisations of the light and directions of the field. The field's sense, which isn't given, is the one that makes r positive, and its parts' signs follow that.", "A field E changes the refractive index n by −n³rE/2.", "The remaining notes are on the crystal's structure and ground state.", "r²SCAN puts Cu's and Ag's filled d levels too high, so such a compound's gap is typically 0.6 to 1.1 eV too narrow, and can close."], "structure": {"cell": {"a": 5.73, "c": 10.345}, "sites": [["Ag", "4a", 0, 0, 0], ["Al", "4b", 0, 0, 0.5], ["S", "8d", 0.2952, 0.25, 0.125]], "relaxed_in": "r²SCAN", "starting_structure": "a calculated one from the Open Quantum Materials Database"}, "values": {"largest_r_pm_per_V": 1.9, "largest_n3r_pm_per_V": 23.0, "largest_n3r_over_the_permittivity_along_the_field_pm_per_V": 3.02, "of_the_largest_r": {"light_polarised": "at θ = 54° from z and φ = 45° from x", "field": "at θ = 55° from z and φ = 45° from x", "electrons_part_pm_per_V": 0.59, "ions_part_pm_per_V": 1.32, "clamped_permittivity_along_the_field": 7.61, "vibrations_that_give_most": [{"frequency_cm-1": 115, "part_pm_per_V": 0.38, "kinetic_energy": "43% on Ag, 33% on S and 24% on Al"}, {"frequency_cm-1": 218, "part_pm_per_V": 0.36, "kinetic_energy": "75% on S and 17% on Al"}, {"frequency_cm-1": 226, "part_pm_per_V": 0.28, "kinetic_energy": "83% on S and 13% on Al"}]}, "r_pm_per_V": {"r41": -1.66, "r63": -1.63}, "electrons_parts_pm_per_V": {"r41": -0.52, "r63": -0.49}, "ions_parts_pm_per_V": {"r41": -1.14, "r63": -1.15}, "refractive_indices_for_light_polarised": {"across c": 2.319, "along c": 2.243}}, "measured": ["Measured: refractive index 2.3 (chalcopyrite)."], "ground_state": {"method": "r²SCAN", "program": "dft", "energy_above_hull_meV_per_atom": 0, "magnetic_order": "none"}, "notes_on_the_results": {"notes": ["The electrons' response keeps r²SCAN's own gap, which is about 2.5 eV on its k-mesh, though a mesh can miss the band edges. The cell is clamped, as above its acoustic resonances, so the part that a piezoelectric strain adds is left out.", "The product n³r is largest for about the same light and field as r.", "The ratio of n³r to the clamped permittivity along the field is largest for about the same light and field as r.", "The remaining notes are on the crystal's structure and ground state.", "The crystal's relaxation began in space group Cc with 8 atoms in the primitive cell, and ended within 0.03 Å of the higher symmetry of space group I-42d."]}, "run_times": {"this_property": ["r²SCAN DFPT Raman tensors and χ⁽²⁾ with their ground state (8 atoms, 4×4×4 k-mesh, 6×6×6 k-mesh for the density and further k-points of its own for the field's response): 3.1 min on 16 vCPUs (AMD EPYC).", "r²SCAN DFPT Γ-point phonons, permittivity and Born charges with their ground state (8 atoms, 100 k-points, further k-points of its own for the field's response): 36 s on 16 vCPUs (AMD EPYC).", "Together these used 59 vCPU-minutes."]}}